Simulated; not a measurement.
{"title": "HF breaking the Si–Si back bond of (*Si)₃Si(CH₃), with H₂O as the proton's relay, on Si(111), with one CH₃ on each top Si atom", "sort": "cleavage of a back bond", "process": "chemical etching, by neutral molecules or atoms in a vacuum, with no ions, light or solvent", "equation": "(*Si)₃Si(CH₃) + HF(g) + H₂O(g) → (*Si)₂SiF(CH₃) + *SiH + H₂O(g)", "notation": "A star marks an atom that is bound to the rest of the solid, a dot a dangling bond, and (g) one molecule or atom in the gas.", "surface": "Si(111), with one CH₃ on each top Si atom.", "molecules": ["HF, hydrogen fluoride", "H₂O, water"], "series": [{"series": "A molecule breaks one of a surface atom's bonds (the proton's relay: H₂O; the surface: Si(111), with one CH₃ on each top Si atom; the site: 1; the bond: to *Si (a back bond); the atom's end groups: (CH₃); the atom's bonds to the solid: 3)", "what_changes": "the etchant", "here": "HF"}, {"series": "A molecule breaks one of a surface atom's bonds (the etchant: HF; the surface: Si(111), with one CH₃ on each top Si atom; the site: 1; the bond: to *Si (a back bond); the atom's end groups: (CH₃); the atom's bonds to the solid: 3)", "what_changes": "the proton's relay", "here": "H₂O"}, {"series": "A molecule breaks one of a surface atom's bonds (the etchant: HF; the proton's relay: H₂O; the atom's end groups: (CH₃); the atom's bonds to the solid: 3; the kind of bond: one to the solid)", "what_changes": "the surface and its site", "here": "Si(111), with one CH₃ on each top Si atom; site 1; (*Si)₃Si(CH₃); bond to *Si (a back bond)"}], "method": {"slab": "The slab was cut from the bulk crystal, with 3 bilayers and an H-capped back. The lowest bilayer and its H are held. For this record DFT relaxed all but the 27 held atoms of the slab's 99 (Si₅₄C₉H₃₆), in a periodic cell of 11.53 by 11.53 Å at 120° (1.15 nm²) that is 30 Å high. The cell's sides and the held atoms' places were set beforehand, with our DFT code, another plane-wave PAW code.", "dft": "Plane-wave PAW DFT in VASP 6.6.1, with a cutoff of 500 eV, a 2×2 mesh of k-points shifted from Γ by 0.5 and 0.5 of a step, Gaussian smearing of 0.01 eV and a dipole correction. Each gas is one molecule in a box, at the same cutoff. The PAW datasets are VASP's C_GW_new, F_GW_new, H_GW, O_GW_new and Si, whose projectors are applied in real space on slabs. Structures were converged on r²SCAN+rVV10's own forces, to 0.03 eV/Å unless a doubt says otherwise, by our optimiser, in which a learned potential only chooses the next point. Each energy is then a single point from a fresh start, with its total moment held at a whole number. Where a closed shell on a slab had orbitals that polarise easily, or a narrow gap, a start with opposed moments was tried too, and a triplet if that won, if the gap was narrow or, in r²SCAN+rVV10, if one atom had filled and empty levels close together. A molecule with a small gap was tried at other total moments. Other methods began from r²SCAN+rVV10's moments, and on a slab kept an open shell's total. The lowest state is given, and that search can miss a lower one. The values in HSE06-D3(BJ), rev-vdW-DF2 and RPBE are such single points on r²SCAN+rVV10's structures, and not those methods' own minima or saddles. RPBE has no dispersion term, so can put a state that dispersion binds, as it does a large adsorbed molecule, far too high. Short launches in RPBE start each run, seed its spins, and print the charges of r²SCAN+rVV10's orbitals, which they then hold still. Their energies and forces, of which VASP can warn, aren't used. HSE06's exact exchange is on VASP's coarser grid (PRECFOCK = Fast), which by an estimate puts about 1% of such cases off by 0.02 to 0.05 eV, or over 10% of a small value.", "search": "Paths were searched with the potential PET-MAD (PET-MAD-S 1.6, learned from r²SCAN without spin), with D3(BJ) added. From 3 choices of reacting atoms it relaxed 166 poses with the bonds half made, tried to climb from 16 of them to saddles, and drove the bonds from 16 other starts, and found 25 paths, repeats included. 8 of the lowest paths were then tried in DFT. The record gives one that runs downhill from the gas if there is one, and otherwise the lowest, preferring those without side reactions. Each saddle has a negative curvature in DFT, and was followed down on both sides. A lower path, or another reaction altogether, may exist. Any barrier between the gas and the path's start wasn't searched for in DFT. Beside those counts, a second search from 34 new starts, with another learned potential, offered DFT two further paths. The lowest product was also sought by a second search, from new starts.", "clusters": "A value “on a cluster” is the slab's in HSE06-D3(BJ), plus the named method's less HSE06-D3(BJ)'s on CH21FOSi7, which is cut from each structure around the reacting atoms, with H on its 15 cut bonds. A gas is its own cluster. Those runs are PySCF's, all-electron and scalar-relativistic (X2C), with density fitting and no counterpoise correction. The functionals are in x2c-TZVPPall with added diffuse functions, and the VV10 and rVV10 terms are evaluated on densities that were converged without them. CCSD(T) is on restricted Hartree–Fock orbitals in x2c-TZVPPall, with a frozen core, and without the empty natural orbitals that MP2 and HSE06 hardly fill. MP2 adds those orbitals and the step to x2c-QZVPPall with diffuse functions, without extrapolating. Whatever the cluster leaves out, such as most of a molecule's binding by dispersion, stays the hybrid's. As a test of the cut, the change from r²SCAN+rVV10 to HSE06-D3(BJ) in the barrier differs by 0.04 eV between cluster and slab, or 1% of that value. In six steps of deposition, ωB97M-V's values on a cluster lay a mean 0.07 eV (6%) from its values on the whole slab in our DFT code, mostly binding more, and 0.19 eV (25%) for one adsorption.", "zero_point_terms": "They are harmonic, from the vibrations of 16 atoms at and around the reacting bonds, with all the others held. DFT's are from central differences of 0.03 Å, which soften the turning of an X–H, so that a free H₂'s or HF's reads up to about 200i cm⁻¹. "}, "known_errors": ["Where 17 saddles from the same search were set against experiments, mostly for small molecules on silicon and metals, r²SCAN+rVV10's energy from the gas was off by 0.38 eV on average (70% of their mean size), and too low in 16. Against seven measured activation energies of eliminations from silanes, halodisilanes and germanes in the gas, r²SCAN+rVV10 with zero-point terms was off by 0.18 eV on average (8%), and missed our mark on the changes between like reactions (0.28 eV off, or about 100% of their mean size). On those molecules ωB97M-V (7%) and CCSD(T) (5%) met our marks. The highest step of one atom's removal didn't predict the measured activation energies of eight whole etches of Si and SiO₂, and missed our mark. Three of those, all by halogens or their atoms, had a stage for which no path to a stable product was found, and the other five were off by 0.8 eV on average (about 80%). These checks, and any counts of repeated searches, are from calculations in our DFT code, another code. The quickest 26 of 28 steps that were searched afresh in both codes had the same sort of outcome, though in one a search found only a part of the path. Their r²SCAN+rVV10 barriers and other energies differed by a mean 0.018 eV (under 2%), and by at most 0.05 eV but for two reaction energies (0.13 and 0.28 eV), whose searches probably found different products. The other 2 weren't compared.", "In a random 44 steps with a whole barrier, a harder search from another seed moved that by a mean 0.04 eV (3%), and lowered no highest saddle by over 0.05 eV, but in two it found only a barrier 0.3 or 0.5 eV (5 or 48%) higher. Of eight with a partial or stray path, it lowered one by 1.05 eV (75% of those barriers' mean). Of 11 with no barrier, it gave a saddle in one. ", "Energies are electronic ones, extrapolated to no smearing, with no zero-point, thermal or entropy terms and no spin–orbit coupling. They hold for this slab and coverage, and the slab's size wasn't varied for this case."], "reacting_bonds": {"mechanism_searched": "The reacting Si atom gains F, and the Si atom from which it parts gains H. The proton goes by way of H₂O, which takes it and gives up one of its own.", "site_and_mechanism": "by a relay", "bonds_to_form": ["Si46–F100", "O102–H101", "Si45–H103"], "bonds_to_break": ["F100–H101", "O102–H103", "Si46–Si45"]}, "outcome": "One saddle was found on the path.", "values": [{"quantity": "barrier", "definition": "The energy of the saddle less that of the path's start.", "eV": {"r²SCAN+rVV10": 2.99, "CCSD(T) on a cluster": 3.57, "HSE06-D3(BJ)": 3.37, "rev-vdW-DF2": 2.95, "RPBE": 4.01, "ωB97M-V on a cluster": 3.37}, "agreement": "The slab's 3 methods with dispersion span 0.42 eV, or 14% of r²SCAN+rVV10's value.", "zero_point_term_to_add_eV": {"r²SCAN+rVV10": -0.07}}, {"quantity": "saddle's energy from the gas", "definition": "The energy of the saddle less that of the reactants apart. It's negative where the saddle lies below the gas's level.", "eV": {"r²SCAN+rVV10": 2.28, "CCSD(T) on a cluster": 3.01, "HSE06-D3(BJ)": 2.74, "rev-vdW-DF2": 2.32, "RPBE": 3.73, "ωB97M-V on a cluster": 2.78}, "agreement": "The slab's 3 methods with dispersion agree on the sign, and span 0.46 eV, or 20% of r²SCAN+rVV10's value. RPBE, without dispersion, has the same sign as r²SCAN+rVV10.", "zero_point_term_to_add_eV": {"r²SCAN+rVV10": 0.06}}, {"quantity": "reverse barrier", "definition": "The energy of the saddle less that of the path's end.", "eV": {"r²SCAN+rVV10": 2.46, "CCSD(T) on a cluster": 2.97, "HSE06-D3(BJ)": 2.62, "rev-vdW-DF2": 2.35, "RPBE": 2.91, "ωB97M-V on a cluster": 2.89}, "agreement": "The slab's 3 methods with dispersion span 0.27 eV, or 11% of r²SCAN+rVV10's value.", "zero_point_term_to_add_eV": {"r²SCAN+rVV10": -0.05}}, {"quantity": "adsorption energy", "definition": "The energy of the path's start less that of the reactants apart. It's negative where the gas binds, before it reacts. Only places near the reacting sites were searched.", "eV": {"r²SCAN+rVV10": -0.7, "CCSD(T) on a cluster": -0.56, "HSE06-D3(BJ)": -0.63, "rev-vdW-DF2": -0.63, "RPBE": -0.28, "ωB97M-V on a cluster": -0.59}, "agreement": "The slab's 3 methods with dispersion agree on the sign, and span 0.07 eV, or 10% of r²SCAN+rVV10's value. RPBE, without dispersion, has the same sign as r²SCAN+rVV10.", "zero_point_term_to_add_eV": {"r²SCAN+rVV10": 0.14}}, {"quantity": "reaction energy", "definition": "The energy of the products apart less that of the reactants apart. It's negative where the step releases energy. The surface after was relaxed from this path's end, and may not be in its lowest form.", "eV": {"r²SCAN+rVV10": 0.08, "CCSD(T) on a cluster": 0.24, "HSE06-D3(BJ)": 0.33, "rev-vdW-DF2": 0.17, "RPBE": 0.78, "ωB97M-V on a cluster": 0.09}, "agreement": "The slab's 3 methods with dispersion agree on the sign, and span 0.25 eV. RPBE, without dispersion, has the same sign as r²SCAN+rVV10.", "zero_point_term_to_add_eV": {"r²SCAN+rVV10": 0.05}}, {"quantity": "reaction energy to the lowest product found", "definition": "The same equation's energy, to the lowest product found, which another step's search on this surface had reached, and DFT relaxed again here. No path to that product was calculated. This case's series take this value. Its route or site: by a relay. In it Si43 is bonded to H103, Si28, Si52 and Si47; Si46 is bonded to F100, C64, Si37 and Si45; F100 is bonded to Si46; H103 is bonded to Si43.", "eV": {"r²SCAN+rVV10": -0.07, "HSE06-D3(BJ)": 0.17, "rev-vdW-DF2": 0.05, "RPBE": 0.71}, "agreement": "The slab's 3 methods with dispersion disagree on the sign, and span 0.24 eV. RPBE, without dispersion, has the opposite sign to r²SCAN+rVV10."}, {"quantity": "reaction energy before anything leaves", "definition": "The energy of the path's end less that of the reactants apart.", "eV": {"r²SCAN+rVV10": -0.18, "CCSD(T) on a cluster": 0.04, "HSE06-D3(BJ)": 0.12, "rev-vdW-DF2": -0.04, "RPBE": 0.82, "ωB97M-V on a cluster": -0.11}, "agreement": "The slab's 3 methods with dispersion disagree on the sign, and span 0.30 eV, or 167% of r²SCAN+rVV10's value. RPBE, without dispersion, has the opposite sign to r²SCAN+rVV10. CCSD(T) on a cluster has the opposite sign to r²SCAN+rVV10.", "zero_point_term_to_add_eV": {"r²SCAN+rVV10": 0.11}}, {"quantity": "desorption energy of what leaves", "definition": "The energy of the products apart less that of the path's end. It includes the surface's relaxation afterwards, and no barrier to it was searched for. In r²SCAN+rVV10 its surface after the step lies 0.15 eV above the lowest product found, so a better way to the gas may need up to that much less.", "eV": {"r²SCAN+rVV10": 0.26, "CCSD(T) on a cluster": 0.2, "HSE06-D3(BJ)": 0.21, "rev-vdW-DF2": 0.21, "RPBE": -0.04, "ωB97M-V on a cluster": 0.2}, "agreement": "The slab's 3 methods with dispersion agree on the sign, and span 0.05 eV, or 19% of r²SCAN+rVV10's value. RPBE, without dispersion, has the opposite sign to r²SCAN+rVV10.", "zero_point_term_to_add_eV": {"r²SCAN+rVV10": -0.06}}], "rate_constants": {"about": "log₁₀ of rates in s⁻¹ over one saddle at one site, by harmonic transition-state theory. Each takes its method's energies, and r²SCAN+rVV10's quantum vibrations of the atoms that the zero-point terms cover, with those under 50 cm⁻¹ raised to that. The spread is that of the methods with dispersion. It isn't the whole error, since tunnelling, other paths, anharmonic motion and the other atoms' entropy are left out. None is given where a barrier is too low for the theory, or from a molecule that the method binds by under 3kT. They haven't been checked against measurements, and aren't rates of growth or etching.", "tables": [{"of": "From the path's start over the saddle. The molecule can desorb instead, so this doesn't rank gases by how readily they react.", "rates": [{"celsius": 25, "log10_per_second": {"r²SCAN+rVV10": -38.9, "CCSD(T) on a cluster": -48.7, "HSE06-D3(BJ)": -45.4, "rev-vdW-DF2": -38.3, "RPBE": -56.2, "ωB97M-V on a cluster": -45.5}, "spread_in_decades": 10.4}, {"celsius": 250, "log10_per_second": {"r²SCAN+rVV10": -18.2, "CCSD(T) on a cluster": -23.8, "HSE06-D3(BJ)": -21.9, "rev-vdW-DF2": -17.8, "RPBE": -28.1, "ωB97M-V on a cluster": -21.9}, "spread_in_decades": 6.0}, {"celsius": 600, "log10_per_second": {"r²SCAN+rVV10": -7.2, "CCSD(T) on a cluster": -10.6, "HSE06-D3(BJ)": -9.4, "rev-vdW-DF2": -7.0, "RPBE": null, "ωB97M-V on a cluster": -9.5}, "spread_in_decades": 3.6}]}, {"of": "Backwards from the path's end over the saddle. The molecule can desorb instead, so this doesn't rank gases by how readily they react.", "rates": [{"celsius": 25, "log10_per_second": {"r²SCAN+rVV10": -29.6, "CCSD(T) on a cluster": -38.1, "HSE06-D3(BJ)": -32.2, "rev-vdW-DF2": -27.7, "RPBE": null, "ωB97M-V on a cluster": -36.8}, "spread_in_decades": 10.4}, {"celsius": 250, "log10_per_second": {"r²SCAN+rVV10": -12.2, "CCSD(T) on a cluster": -17.1, "HSE06-D3(BJ)": -13.7, "rev-vdW-DF2": -11.2, "RPBE": null, "ωB97M-V on a cluster": -16.4}, "spread_in_decades": 5.9}]}]}, "states": {"about": "All of these are r²SCAN+rVV10's, unless a key names another method. An atom's number is its place in the cell, and a bonded neighbour is any atom within about 1.3 times the sum of the covalent radii, which at a saddle can be a mere contact. Energies count from the surface before the step, with any arriving gas far away. An imaginary wavenumber is from DFT's curvature along a direction that the optimiser's model gave, so its size is roughly a lower limit. Stiff vibrations are the harmonic ones above 1300 cm⁻¹, of the atoms around the reacting bonds alone. A slab's gap and edges are those of the whole thin slab at its k-points, surface states and underside included, so they aren't the material's own. Those points omit Γ, so they can overstate even the slab's gap, and serve only to compare states. Where a molecule has no bound empty level, its LUMO is a state of its box. The dipole is the whole cell's, and is positive where its positive end is on top. Bader's charges are left out where their basins were doubtful, and on a slab with covalent bonds between like atoms, where their signs can mislead. Hirshfeld's are on another scale, and are usually several times smaller. ", "in_order": [{"state": "the surface before the step", "is": "a minimum", "lengths_Å": {"Si46–Si45": 2.35}, "stiff_vibrations_per_cm": [1446, 1448, 3023, 3109, 3111], "bonded_neighbours_Å": {"Si45": "Si30 2.35, Si46 2.35, Si54 2.36, Si48 2.36", "Si46": "C64 1.91, Si37 2.35, Si45 2.35, Si43 2.36"}, "hirshfeld_charges_e": {"Si45": -0.01, "Si46": 0.1}, "gap_eV": {"r²SCAN+rVV10": 1.38, "HSE06-D3(BJ)": 1.81}, "band_edges_from_the_vacuum_eV": {"r²SCAN+rVV10": {"highest_filled": -4.09, "lowest_empty": -2.71}, "HSE06-D3(BJ)": {"highest_filled": -4.38, "lowest_empty": -2.57}}, "dipole_e_Å": 0.59}, {"state": "the first arriving gas", "is": "a molecule of HF", "lengths_Å": {"F100–H101": 0.92}, "stiff_vibrations_per_cm": [4055], "bonded_neighbours_Å": {"F100": "H101 0.92", "H101": "F100 0.92"}, "hirshfeld_charges_e": {"F100": -0.22, "H101": 0.22}, "homo_lumo_gap_eV": {"r²SCAN+rVV10": 9.72, "HSE06-D3(BJ)": 10.73}}, {"state": "the second arriving gas", "is": "a molecule of H₂O", "lengths_Å": {"O102–H103": 0.96}, "stiff_vibrations_per_cm": [1629, 3778, 3882], "bonded_neighbours_Å": {"O102": "H103 0.96, H104 0.96", "H103": "O102 0.96"}, "hirshfeld_charges_e": {"O102": -0.31, "H103": 0.15}, "homo_lumo_gap_eV": {"r²SCAN+rVV10": 7.19, "HSE06-D3(BJ)": 7.95}}, {"state": "the path's start", "is": "a minimum", "energy_eV": -0.7, "lengths_Å": {"Si46–F100": 4.97, "O102–H101": 1.64, "Si45–H103": 4.87, "F100–H101": 0.95, "O102–H103": 0.97, "Si46–Si45": 2.36}, "bonded_neighbours_Å": {"Si45": "Si30 2.35, Si54 2.36, Si46 2.36, Si48 2.36", "Si46": "C64 1.90, Si37 2.35, Si43 2.35, Si45 2.36", "F100": "H101 0.95", "H101": "F100 0.95", "O102": "H104 0.96, H103 0.97", "H103": "O102 0.97"}, "hirshfeld_charges_e": {"Si45": -0.01, "Si46": 0.1, "F100": -0.24, "H101": 0.12, "O102": -0.21, "H103": 0.15}, "gap_eV": {"r²SCAN+rVV10": 1.38, "HSE06-D3(BJ)": 1.81}, "dipole_e_Å": 0.58}, {"state": "the saddle", "is": "a saddle", "energy_eV": 2.28, "lengths_Å": {"Si46–F100": 1.95, "O102–H101": 1.02, "Si45–H103": 1.84, "F100–H101": 1.48, "O102–H103": 1.35, "Si46–Si45": 2.56}, "angles_deg": {"H101–F100–Si46": 95, "Si45–Si46–F100": 82, "F100–H101–O102": 147, "H103–O102–H101": 87, "O102–H103–Si45": 146, "Si46–Si45–H103": 52}, "imaginary_wavenumber_per_cm": 1162, "stiff_vibrations_per_cm": [1447, 1463, 1595, 2878, 3060, 3150, 3176, 3750], "bonded_neighbours_Å": {"Si45": "H103 1.84, Si54 2.37, Si48 2.37, Si30 2.44, Si46 2.56", "Si46": "C64 1.90, F100 1.95, Si43 2.34, Si37 2.45, Si45 2.56", "F100": "Si46 1.95", "H101": "O102 1.02", "O102": "H104 0.97, H101 1.02", "H103": "Si45 1.84"}, "hirshfeld_charges_e": {"Si45": 0.02, "Si46": 0.15, "F100": -0.18, "H101": 0.12, "O102": -0.14, "H103": 0.05}, "gap_eV": {"r²SCAN+rVV10": 1.38, "HSE06-D3(BJ)": 1.8}, "dipole_e_Å": 0.6}, {"state": "the path's end", "is": "a minimum", "energy_eV": -0.18, "lengths_Å": {"Si46–F100": 1.66, "O102–H101": 0.97, "Si45–H103": 1.5, "F100–H101": 1.96, "O102–H103": 5.17, "Si46–Si45": 3.31}, "bonded_neighbours_Å": {"Si45": "H103 1.50, Si30 2.30, Si48 2.34, Si54 2.34", "Si46": "F100 1.66, C64 1.88, Si37 2.37, Si43 2.38", "F100": "Si46 1.66", "H101": "O102 0.97", "O102": "H104 0.96, H101 0.97", "H103": "Si45 1.50"}, "hirshfeld_charges_e": {"Si45": 0.05, "Si46": 0.25, "F100": -0.13, "H101": 0.11, "O102": -0.3, "H103": -0.09}, "gap_eV": {"r²SCAN+rVV10": 1.45, "HSE06-D3(BJ)": 1.88}, "dipole_e_Å": 0.32}, {"state": "the surface after the step", "is": "a minimum", "lengths_Å": {"Si46–F100": 1.65, "Si45–H103": 1.5, "Si46–Si45": 3.3}, "stiff_vibrations_per_cm": [1439, 1452, 2051, 3022, 3089, 3220], "bonded_neighbours_Å": {"Si45": "H103 1.50, Si30 2.30, Si48 2.34, Si54 2.34", "Si46": "F100 1.65, C64 1.88, Si37 2.37, Si43 2.38", "F100": "Si46 1.65", "H103": "Si45 1.50"}, "hirshfeld_charges_e": {"Si45": 0.05, "Si46": 0.25, "F100": -0.15, "H103": -0.09}, "gap_eV": {"r²SCAN+rVV10": 1.46, "HSE06-D3(BJ)": 1.88}, "band_edges_from_the_vacuum_eV": {"r²SCAN+rVV10": {"highest_filled": -4.23, "lowest_empty": -2.78}, "HSE06-D3(BJ)": {"highest_filled": -4.51, "lowest_empty": -2.63}}, "dipole_e_Å": 0.53}, {"state": "the leaving gas", "is": "a molecule of H₂O", "lengths_Å": {"O102–H101": 0.96}, "stiff_vibrations_per_cm": [1634, 3780, 3884], "bonded_neighbours_Å": {"H101": "O102 0.96", "O102": "H101 0.96, H104 0.96"}, "hirshfeld_charges_e": {"H101": 0.15, "O102": -0.31}, "homo_lumo_gap_eV": {"r²SCAN+rVV10": 7.19, "HSE06-D3(BJ)": 7.95}}]}, "structures": {"about": "Positions in Å of the reacting groups and the atoms that hold them, with the vacuum along +z. The minima and saddles are r²SCAN+rVV10's. The slab is periodic in its plane, so two bonded atoms may be printed a cell apart.", "the path's start": "Si30 3.84 2.22 11.41; Si37 5.76 5.55 13.76; Si43 1.92 5.54 13.76; Si45 3.84 2.22 13.75; Si46 3.84 4.44 14.54; Si48 5.77 1.11 14.52; Si54 1.92 1.11 14.55; C64 3.85 4.45 16.44; F100 2.12 3.33 19.08; H101 2.99 2.96 19.16; O102 4.47 2.29 19.32; H103 4.83 1.88 18.51; H104 4.48 1.59 19.98", "the saddle": "Si30 3.87 2.27 11.50; Si37 5.65 5.48 13.76; Si43 1.83 5.54 13.74; Si45 3.88 2.17 13.94; Si46 3.65 4.56 14.84; Si48 5.85 0.99 14.52; Si54 1.87 1.07 14.57; C64 4.17 5.35 16.48; F100 2.26 3.73 15.93; H101 3.20 3.03 16.84; O102 4.12 2.62 16.96; H103 4.29 2.79 15.63; H104 3.99 1.67 17.07", "the path's end": "Si30 3.84 2.13 11.27; Si37 5.77 5.65 13.88; Si43 1.93 5.64 13.89; Si45 3.85 2.12 13.57; Si46 3.86 5.03 15.14; Si48 5.77 1.18 14.50; Si54 1.92 1.19 14.51; C64 3.83 5.89 16.82; F100 3.91 3.54 15.87; H101 4.05 3.25 17.81; O102 4.02 3.28 18.77; H103 3.85 3.62 13.61; H104 4.27 2.39 19.04"}, "run_times": ["search for the step's paths with the learned potential PET-MAD and D3(BJ) (104 atoms): 7,042 s on 16 vCPUs (AMD EPYC).", "starts for a second search with the learned potential PET-MAD and D3(BJ) (104 atoms): 354 s on 8 vCPUs (AMD EPYC).", "searches for saddles and their ends with a learned potential, and not DFT (104 atoms): 81 s on one shared H100.", "single points on a second search's paths with the learned potential PET-MAD and D3(BJ) (104 atoms): 82 s on 4 vCPUs (AMD EPYC).", "search for the lowest product with the learned potential PET-MAD and D3(BJ), 2 runs (101 to 104 atoms): 316 to 465 s each on 16 vCPUs (AMD EPYC, Intel Xeon).", "first guesses at the step's saddles with the learned potential PET-MAD and D3(BJ) (101 atoms): 265 s on 16 vCPUs (Intel Xeon).", "relaxations with a learned potential, and not DFT (101 atoms): 33 s on one shared H100.", "checks of the proposed structures with the learned potential PET-MAD and D3(BJ) (101 atoms): 14 s on 8 vCPUs (AMD EPYC).", "single points of a molecule or a capped cluster in HSE06-D3(BJ), ωB97M-V, r²SCAN+rVV10, in a triple-zeta basis, in PySCF, 5 runs (2 to 28 atoms): 8 to 267 s each on 8 vCPUs (AMD EPYC, Intel Xeon).", "CCSD(T) of a molecule or a capped cluster in a triple-zeta basis, with MP2 in a quadruple-zeta one, in PySCF, 2 runs (26 to 28 atoms): 631 to 1,596 s each on 16 vCPUs (AMD EPYC, Intel Xeon).", "CCSD(T) of a molecule or a capped cluster in a triple-zeta basis, with MP2 in a quadruple-zeta one, in PySCF, 3 runs (2 to 3 atoms): 6 to 10 s each on 8 vCPUs (AMD EPYC).", "single points of a molecule or a capped cluster in HSE06-D3(BJ), ωB97M-V, r²SCAN+rVV10, in a triple-zeta basis, in PySCF, 3 runs (31 atoms): 233 to 293 s each on 16 vCPUs (AMD EPYC, Intel Xeon).", "CCSD(T) of a molecule or a capped cluster in a triple-zeta basis, with MP2 in a quadruple-zeta one, in PySCF, in which at least one calculation stopped for want of memory, 3 runs (31 atoms): 88 to 113 s each on 16 vCPUs (AMD EPYC).", "CCSD(T) of a molecule or a capped cluster in a triple-zeta basis, with MP2 in a quadruple-zeta one, in PySCF, 3 runs (31 atoms): 1,325 to 2,147 s each on 32 vCPUs (AMD EPYC)."]}